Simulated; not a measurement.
{"molecule": "SeBr2", "what": "The cross section and rate for the ionisation of selenium dibromide by electrons, with its polarisability, in the gas", "formula": "Br2Se", "about": "Each species is calculated as one molecule in vacuum, in its lowest form found. Molecules are chosen to fill series, and some have never been made.", "series": ["The ions of MBr2, in the gas", "The ions of SeBrX, in the gas", "The ions of SeX2, in the gas", "The ions of SeOₙBr2, in the gas", "The ions of SeH₂₋ₙBrₙ, in the gas", "The ions of SeMe₂₋ₙBrₙ, in the gas", "The ions of SeBrₙ, in the gas", "The ions of SeBr₂₋ₙ(NH2)ₙ, in the gas"], "method": {"structure": "The lowest form found of the neutral, a singlet, from starts that the learned potential OrbMol-v2 proposed. It was relaxed in ωB97X-D3(BJ), in PySCF.", "cross_section": "The binary-encounter-Bethe (BEB) model of Kim and Rudd (Phys. Rev. A 50, 3954), a formula with no fitted constant, on the binding and kinetic energies of Hartree–Fock orbitals from PySCF 2.15.1. Those are in def2-TZVP. The level with the largest share (94%) of the orbital that ωB97X-D3(BJ)'s ion lacks is moved to ωB97M-V's vertical ionisation energy, as is any that lies above that, and the others keep Hartree–Fock's energies, which are often too deep. The rates depend strongly on those levels, so they're rougher than the peak. It's the total over all the ions that a collision gives, but leaves out excitation followed by autoionisation. Orbitals of like energies are listed together. Atoms beyond Ne have that basis uncontracted, and SBKJC core potentials, after Huo and Kim (Chem. Phys. Lett. 319, 576). Ionisation from those cores is left out.", "on_G₀W₀'s_levels": "The same sum, on ωB97X-D3(BJ)'s orbitals in that basis, with their binding energies from PySCF's G₀W₀ (density-fitted, by analytic continuation), and with no level moved. Each estimates a band of the photoelectron spectrum, without spin–orbit coupling, though beyond about 20 eV a real band often breaks up into satellites. Levels that DFT puts deeper than 40 eV only keep DFT's energies, and are marked so. A level's make-up is Löwdin's, in the free atoms' orbitals.", "dipole_and_polarisability": "ωB97M-V without its VV10 term, in PySCF, with all electrons in x2c-TZVPPall and diffuse functions. The polarisability is the electronic part alone, from the dipole in small static fields."}, "checks_against_measurements": ["On 13 measured peak cross sections of main-group molecules (etchants, CO2 and halides of Si, Ga, Ge and Sn), BEB on Hartree–Fock's levels is off by a mean of 1.54 Å² (20.6%), and it misses the limits that were set beforehand (20% in values, 50% in their differences, and 85% of those with the right sign). Its mean signed error is -9.8%, and its largest is 3.71 Å². Its differences between related molecules are 38% off, and 10 of the 11 that are clearly not zero have the right sign. On those 13, BEB on G₀W₀'s levels is off by 22.7%, and misses the limits too. On 7 more (alcohols, oxides of nitrogen and C2H2), which are too few to judge, the two are off by 12.5% and 20.6%, or 16.1% and 19.5% with a rough value for SiMe4.", "The rates, and the cross sections away from the peak, aren't checked.", "On 240 measured photoelectron bands up to 20 eV, of 50 small closed-shell molecules with no metal (matched in order), G₀W₀ is off by a mean of 0.24 eV (1.6%) and at most 1.0 eV, which passes the limit of 3% that was set beforehand. On 58 measured first bands of closed shells, many with heavy atoms, G₀W₀ is off by a mean of 0.15 eV (1.3%) and at most 0.5 eV, which passes the limit of 3% that was set beforehand. Radicals' aren't checked.", "On 16 measured polarisabilities (of hydrides, halides, three metallocenes and OsO4), ωB97M-V is off by a mean of 0.31 Å³ (3.6%), which passes the limit of 6% that was set beforehand, as do its trends. It had no case like this one, so this counts as unchecked."], "vertical_ionisation_energy_eV": {"ωB97M-V": 9.04, "PBE0-D3(BJ)": 8.89, "r²SCAN-D4": 8.76, "B2GP-PLYP-D3(BJ)": 8.94, "CCSD(T)": 9.02}, "Hartree–Fock_orbitals_[binding_eV,kinetic_eV,electrons]": [[9.4, 19.2, 2, "moved to the ionisation energy"], [11.5, 19.4, 2], [11.7, 18.7, 2], [12.0, 18.3, 2], [13.6, 15.2, 2], [14.0, 15.9, 2], [14.7, 17.4, 2], [23.8, 14.7, 2], [28.5, 13.5, 2], [30.2, 10.9, 2]], "BEB_cross_section_Å²": {"10 eV": 0.215, "12 eV": 0.756, "15 eV": 2.6, "20 eV": 5.75, "30 eV": 9.31, "50 eV": 11.7, "70 eV": 11.8, "100 eV": 11.0, "200 eV": 8.13, "500 eV": 4.52, "1000 eV": 2.68}, "its_peak": {"eV": 60, "Å²": 11.9}, "BEB_rate_coefficient_for_Maxwellian_electrons_m³_per_s": {"kT = 2 eV": {"value": 4.6e-16, "with_the_methods'_highest_and_lowest_ionisation_energies": [4.6e-16, 5.2e-16]}, "kT = 3 eV": {"value": 3.5e-15, "with_the_methods'_highest_and_lowest_ionisation_energies": [3.5e-15, 3.7e-15]}, "kT = 5 eV": {"value": 2.1e-14, "with_the_methods'_highest_and_lowest_ionisation_energies": [2.1e-14, 2.2e-14]}, "kT = 10 eV": {"value": 9.7e-14, "with_the_methods'_highest_and_lowest_ionisation_energies": [9.7e-14, 9.9e-14]}}, "on_G₀W₀'s_levels": {"G₀W₀_levels_[binding_eV,kinetic_eV,electrons,make-up]": [[9.0, 19.4, 2, "60% Se 4p, 40% Br 4p"], [10.9, 19.6, 2, "100% Br 4p"], [11.3, 18.6, 4, "93% Br 4p"], [12.6, 15.1, 2, "60% Br 4p, 39% Se 4p"], [13.3, 16.2, 2, "53% Br 4p, 38% Se 4p"], [14.1, 17.6, 2, "61% Br 4p, 32% Se 4p"], [21.1, 15.2, 2, "54% Se 4s, 34% Br 4s"], [24.7, 13.8, 2, "91% Br 4s"], [26.0, 11.0, 2, "61% Br 4s, 31% Se 4s"]], "BEB_cross_section_Å²": {"10 eV": 0.216, "12 eV": 0.987, "15 eV": 3.19, "20 eV": 6.54, "30 eV": 10.4, "50 eV": 12.9, "70 eV": 12.9, "100 eV": 11.9, "200 eV": 8.76, "500 eV": 4.84, "1000 eV": 2.86}, "its_peak": {"eV": 59, "Å²": 13.0}, "BEB_rate_coefficient_for_Maxwellian_electrons_m³_per_s": {"kT = 2 eV": 5.5e-16, "kT = 3 eV": 4.1e-15, "kT = 5 eV": 2.4e-14, "kT = 10 eV": 1.1e-13}, "agreement": "Its first level, at 9.04 eV, is within 1% of ωB97M-V's vertical ionisation energy without its spin–orbit shift. Its peak is 10% above that on Hartree–Fock's levels, and its rate at kT = 3 eV is 18% above theirs."}, "in_ωB97M-V": {"dipole_moment_D": 0.72, "mean_polarisability_Å³": 11.0}, "atoms_in_ωB97X-D3(BJ)_Å": "Se 0.000 0.000 0.000; Br 1.184 -1.803 0.770; Br -2.097 -0.504 0.771", "run_times": ["ωB97X-D3(BJ) relaxations of a neutral species, with its vibrations, and its single points in four functionals and with spin–orbit coupling, and its ions at that structure, its Hartree–Fock orbitals and its dipole in small fields, in PySCF (3 atoms): 265 s on 4 vCPUs (AMD EPYC).", "ωB97X-D3(BJ) single points of a neutral and its cation, with the neutral's Hartree–Fock orbitals and G0W0 levels, in PySCF (3 atoms): 50 s on 4 vCPUs (AMD EPYC)."]}